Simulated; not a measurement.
{"formula": "LaInSe2", "space_group": "R-3m", "property": "refractive index and optical absorption", "method": {"name": "r²SCAN+rVV10 by independent particles, moved to HSE06's gap, without excitons, local fields, phonons or spin–orbit coupling", "program": "dft", "known_error": "In our tests on 54 crystals with direct gaps over 1.2 eV, it missed the refractive index measured below the gap by 3% on average, while Abbe numbers were about a quarter too high, and absorption near the edge was often only half the measured."}, "notes": ["r²SCAN+rVV10 misplaces the f levels of La, so the transitions from or to them are unreliable.", "The onsets share the error of HSE06's gap. In our tests on 150 semiconductors to which it gave 1 to 4 eV, HSE06 missed the measured gap by 0.3 eV on average, and was up to about 1 eV too narrow in ionic ones.", "Coordinates of k are in the reciprocal axes of the conventional cell.", "The remaining notes are on the crystal's structure and ground state.", "The gap in r²SCAN+rVV10 is typically 20 to 30% too narrow, by our tests."], "structure": {"cell": {"a": 4.356, "c": 22.822}, "sites": [["La", "3a", 0, 0, 0], ["In", "3b", 0, 0, 0.5], ["Se", "6c", 0, 0, 0.2606]], "relaxed_in": "r²SCAN+rVV10", "starting_structure": "a calculated one from the Alexandria database"}, "values": {"refractive_index_at_long_wavelengths": 2.84, "electronic_permittivity": 8.06, "refractive_index_at_589_nm": 3.28, "refractive_index_at_589_nm_by_polarisation": {"across c": 3.21, "along c": 3.41}, "birefringence_at_long_wavelengths": 0.064, "birefringence_at_589_nm": 0.208, "abbe_number": null, "onset_of_direct_absorption_at_1_per_μm_eV": 2.19, "onset_above_band_gap_eV": 0.76, "onset_of_direct_absorption_at_10_per_μm_eV": 2.84, "direct_absorption_at_589_nm_per_μm": 0, "efficiency_of_an_ideal_solar_cell_0.5_μm_thick_by_direct_absorption_percent": 10.9}, "ground_state": {"method": "r²SCAN+rVV10", "program": "dft", "energy_above_hull_meV_per_atom": 106, "magnetic_order": "none"}, "notes_on_the_results": {"notes": ["Every transition is moved up by 0.20 eV, which makes the least direct gap 2.11 eV, as in HSE06. The band gap in HSE06 is 1.43 eV, and without phonons nothing is absorbed between the two.", "The transition across r²SCAN+rVV10's least direct gap, at the zone-boundary point k = (0.5, 0, 0.5), is weak: its Kane energy 2|p|²/m is 0.36 eV, as a mean over polarisations (0.11 across c and 0.86 along c). The first transition at that point whose mean Kane energy is 1 eV or more lies 0.86 eV higher.", "Some polarisation reaches 1 per μm at 2.14 eV, and at 2.46 eV all of them do, a spread of 0.32 eV. By axis, it is first reached at 2.46 eV across c and 2.14 eV along c.", "Up to 9 eV, the mean ε₂, smoothed by 0.1 eV, has peaks of 7.4 at 3.1 eV and 18 at 4.2 eV.", "The mean index rises by 0.4039 from 656 to 486 nm, for an Abbe number of 5.6, which doesn't count, since the crystal absorbs at or near those wavelengths.", "Sunlight (AM1.5G) offers 31.5 mA/cm² above the band gap of 1.43 eV, of which a film 500 nm thick on a mirror, with no reflection at its front, absorbs 10.7 by direct transitions. With only the radiative loss of a perfect absorber with that gap, a film's efficiency would be 10.9%. With so indirect a gap a real film also absorbs with a phonon's help, as silicon does, and could be far more efficient.", "The remaining notes are on the crystal's structure and ground state.", "Another structure of this formula, one from Alexandria in space group Amm2, lies 84 meV per atom below the crystal."]}, "run_times": {"this_property": ["HSE06 single point with band energies (4 atoms, 108 k-points, bands at 4 k-points): 15 s on 16 vCPUs (Intel Xeon).", "r²SCAN+rVV10 single point with independent-particle optics (4 atoms, 196 k-points, 63 bands, k·p interpolation between the k-points): 29 s on 4 vCPUs (Intel Xeon).", "r²SCAN+rVV10 single point with independent-particle optics (4 atoms, 196 k-points, 1 k-point for the optics, 21 empty bands): 16 s on 4 vCPUs (Intel Xeon).", "Together these used 7.0 vCPU-minutes."]}}